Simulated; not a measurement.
{"formula": "Zr2PdAl3", "space_group": "P6_3/mmc", "property": "plasma frequency and Fermi velocity", "method": {"name": "r²SCAN", "program": "The DFT code and BoltzTraP2 26.3.1", "known_error": "In our tests on 28 metals, its plasma frequencies missed the measured ones by 13% in the median and were mostly too high, most of all in the magnets Fe and FeSn, at 1.7 and 2.6 times the measured."}, "notes": ["BoltzTraP2 interpolated the bands from 1368 irreducible k-points. The sums over the Fermi surface are at 300 K, without spin–orbit coupling. The plasma frequency is Drude's, unscreened. All electrons are taken to have one mean free path λ, which isn't calculated. Correlations that make electrons heavier are left out.", "These are the figures of the magnetic order that is given, and can change much with that order.", "The remaining notes are on the crystal's structure and ground state.", "r²SCAN can give a metal moments that are too large, or that the real one lacks, and can choose the wrong order."], "values": {"plasma_frequency_eV": 3.38, "rms_fermi_velocity_1e5_m_per_s": 3.98, "resistivity_times_mean_free_path_1e-16_ohm_m2": 18.1, "lowest_plasma_frequency_eV": 2.9, "highest_plasma_frequency_eV": 4.17, "resistivity_times_mean_free_path_along_best_axis_1e-16_ohm_m2": 12.0, "resistivity_times_mean_free_path_along_worst_axis_1e-16_ohm_m2": 24.2, "spin_polarisation_of_current_percent": -18}, "structure": {"cell": {"a": 5.361, "c": 8.355}, "sites": [["Zr", "4f", "1/3", "2/3", 0.0693], ["Pd", "2a", 0, 0, 0], ["Al", "6h", 0.8309, 0.6618, 0.25]], "relaxed_in": "r²SCAN", "starting_structure": "a calculated one from the Alexandria database"}, "ground_state": {"method": "r²SCAN", "program": "dft", "energy_above_hull_meV_per_atom": 0, "magnetic_order": "ferromagnetic"}, "notes_on_the_results": {"notes": ["The plasma frequency is 2.90 eV in the ab plane and 4.17 along c, with a root mean square of 3.38.", "The resistivity times λ is 24.2 × 10⁻¹⁶ Ω m² in the ab plane and 12.0 along c, with a harmonic mean of 18.1.", "The mean plasma frequency is 2.16 eV for the majority spin and 2.59 eV for the minority spin, which add in squares. In these sums the two spins have 0.15 and 0.33 states per eV and atom, with root-mean-square velocities of 4.56 and 3.69 × 10⁵ m/s. With one relaxation time, the current's spin polarisation is 18%, in favour of the minority spin."]}, "run_times": {"this_property": ["r²SCAN single point with band energies, 10 runs (12 atoms, 864 k-points, spin-polarised): from 21 s (bands at 48 k-points) to 36 s (bands at 684 k-points) on 16 vCPUs (AMD EPYC), summing to 4.8 min.", "BoltzTraP2, band interpolation and Boltzmann transport, 5 runs (12 atoms, 15 bands): from 4 s (48 irreducible k-points) to 24 s (1,368 irreducible k-points) on 4 vCPUs (AMD EPYC), summing to 46 s.", "Together these used 79 vCPU-minutes."]}}